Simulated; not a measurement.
{"formula": "HfCo3Al2", "space_group": "P-3m1", "property": "orbital make-up of the electronic states", "method": {"name": "r²SCAN, with Löwdin's projections of the states", "program": "our DFT code", "known_error": "In our tests on 61 crystals, our DFT code and VASP agreed within 0.05 eV on a centre and 1 point on a share nine times in ten, but another choice of orbitals often changes a share by 10 to 60% of itself, and typically moves a centre by 0.1 eV, or by 0.3 for an early metal's d and 0.7 for a metal's p."}, "notes": ["Our DFT code projects the states on free atoms' orbitals, made orthogonal by Löwdin's method, and our own script averages over energy, so counts and shares are approximate.", "A shell's centre is the mean energy of the middle 80% of its filled states, over all its element's atoms, and its marks are the means around their 10% and 90% points. Its count includes its share of the bonds, so a formally empty shell has one too.", "Energies are from the Fermi level, and states are counted down to −12 eV, or −17 for Hf 5d and Al 3p. A shell may have gaps between its marks, so its centre is a mean and needn't be a level. Weight in a distant band can pull a mark far out, and the centre too.", "Densities of states are of both spins, and are converged to about 5%, except beside narrow peaks and in dips. Those at the Fermi level are averaged over about 0.1 eV, so beside a steep edge they take in its tail.", "The rest of the states lies in shells that aren't named, such as most elements' outer s, or in no orbital, as between the atoms. Most metals' empty p shells aren't projected on, so their neighbours' counts and shares take in part of that weight.", "These states are calculated without spin–orbit coupling, which would split Hf 5d.", "The remaining notes are on the crystal's structure and ground state.", "r²SCAN puts the magnetic metals Cr, Fe and Co too low in energy beside many of their compounds, so one that has been made can seem unstable, most of all where that element is among its competing phases.", "r²SCAN can give a metal moments that are too large, or that the real one lacks, and can choose the wrong order."], "caution": "The crystal's structure or ground state is in some doubt; see the notes after the results.", "structure": {"cell": {"a": 4.181, "c": 10.267}, "sites": [["Hf", "2d", "1/3", "2/3", 0.1707], ["Co", "2c", 0, 0, 0.2593], ["Co", "2d", "1/3", "2/3", 0.4214], ["Co", "2d", "1/3", "2/3", 0.9154], ["Al", "1a", 0, 0, 0], ["Al", "1b", 0, 0, 0.5], ["Al", "2d", "1/3", "2/3", 0.659]], "relaxed_in": "r²SCAN", "starting_structure": "a calculated one from the Alexandria database"}, "values": {"filled_shells": {"Hf 5d": {"electrons_per_atom": 3.3, "centre_eV": -3.01, "lower_mark_eV": -5.8, "upper_mark_eV": -1.1}, "Co 3d": {"electrons_per_atom": 7.9, "centre_eV": -2.13, "lower_mark_eV": -3.8, "upper_mark_eV": -1.0}, "Al 3p": {"electrons_per_atom": 2.4, "centre_eV": -3.77, "lower_mark_eV": -7.2, "upper_mark_eV": -1.2}}, "states_at_the_fermi_level_per_eV_per_atom": 0.26, "mean_states_per_eV_per_atom_in_ranges_from_the_fermi_level": {"−1.5 to 0 eV": 0.94, "−0.3 to 0 eV": 0.26, "0 to 0.3 eV": 0.29, "0 to 1.5 eV": 0.51}, "shares_at_the_fermi_level_percent": {"Co 3d": 51, "Al 3p": 19, "Hf 5d": 16, "the rest": 14}, "states_at_the_fermi_level_per_eV_per_atom_of_its_element": {"Hf 5d": 0.25, "Co 3d": 0.27, "Al 3p": 0.15}}, "ground_state": {"method": "r²SCAN", "program": "our DFT code", "energy_above_hull_meV_per_atom": 40, "magnetic_order": "antiferromagnetic"}, "notes_on_the_results": {"notes": ["Within 1.5 eV of the Fermi level the density of states, per eV and atom and averaged over about 0.1 eV, is highest (2.25) at the lower end of that range. Within 1.5 eV of the Fermi level it is lowest (0.22) at −0.30 eV.", "The remaining notes are on the crystal's structure and ground state.", "In its magnetic order, a distortion strains the crystal by up to 2.0% and shifts atoms by up to 0.02 Å, which is averaged out in the structure that is given."]}, "run_times": {"this_property": ["Our DFT code, r²SCAN single point with density of states (24 atoms, 180 k-points, 1,008-point k-mesh for the density of states, spin-polarised): 6.7 min on 16 vCPUs (AMD EPYC)."]}}